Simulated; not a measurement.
{"material": "Pt(111) on MgSiN₂(100) (β-NaFeO₂ structure)", "family": "metal films on covalent crystals", "design": {"metal": "Pt(111)", "substrate": "MgSiN2(100)"}, "interface": "Pt(111) on MgSiN₂(100) (β-NaFeO₂ structure)", "metal_structure": "fcc", "model": "A clean film on a clean face, at 0 K. It is strained to a common cell with at least six of its atoms to a layer, and never to a smaller one or a multiple of that, even where the two lattices match, so it usually meets the face at many different sites. The work of adhesion is the work to part them, or twice the metal's surface energy if that is less. The contact angle follows from it by the Young–Dupré equation.", "method": "r²SCAN+rVV10 with PAW at 450 eV, in the DFT code. The learned potential PET-MAD searched for the face's reconstruction and the film's placing, and DFT relaxed the lowest that it found, with the ceramic's lower half held and the film's outer layers rigid. There is no dipole correction. Each material's crystal and surface energy, and an insulator's band edges, were calculated once beforehand, and aren't among this design's timed runs.", "check_against_measurements": {"summary": "This method failed its check. The work of adhesion was compared with published wetting, mostly read at second hand. Nearly all is of liquid drops, whose works were divided by 0.78, the median ratio of the liquids' measured tensions to the calculated surface energies. On 27 pairs, changes were 0.65 J/m² off, where 0.45 was allowed and predicting none gives 0.61, and the values were 0.7 J/m² too high on average, perhaps because the measured faces were oxidised. Changes of metal on one crystal were 0.44 off, against 0.70, and changes of crystal 0.92, against 0.36. The angle was not scored, and the height and the barrier are unchecked. Only six of the listed crystals were compared, and no film of Sb, Bi or a compound.", "properties": {}}, "work_of_adhesion_J_per_m2": 2.56, "work_to_part_J_per_m2": 2.56, "work_to_part_before_sides_relax_J_per_m2": 3.47, "work_to_part_by_PET_MAD_J_per_m2": 1.96, "given_back_as_sides_relax_J_per_m2": {"film": 0.2, "ceramic": 0.72}, "contact_angle_degrees": 77, "metal_surface_energy_J_per_m2": 2.1, "ceramic_surface_energy_mean_of_both_faces_J_per_m2": 2.28, "first_layer_above_highest_ceramic_atom_angstrom": 2.1, "first_layer_to_nearest_ceramic_atom": {"Pt–N": {"least_angstrom": 2.06, "mean_angstrom": 2.73, "film_atoms": 14, "film_atoms_near_the_least": 6, "near_means_within_angstrom": 0.35}, "Pt–Mg": {"least_angstrom": 2.54, "mean_angstrom": 3.05, "film_atoms": 14, "film_atoms_near_the_least": 4, "near_means_within_angstrom": 0.35}, "Pt–Si": {"least_angstrom": 2.31, "mean_angstrom": 3.05, "film_atoms": 14, "film_atoms_near_the_least": 3, "near_means_within_angstrom": 0.35}}, "in_the_top_angstrom_of_a_cell_of_the_bare_face": "3 N, 2 Mg and 2 Si", "area_angstrom2": 96.2, "film_principal_strains": [0.0355, -0.0051], "angle_as_laid_between_film_shortest_in_plane_bond_and_face_shortest_repeat_degrees": 29.0, "k_mesh": [5, 2, 1], "electron_barrier_with_HSE06_edges_eV": 3.66, "ceramic_HSE06_gap_on_its_mesh_eV": 5.58, "barrier_range_over_the_middle_atoms_eV": 0.6, "barrier_definition": "The bulk's HSE06 conduction edge, lined up on the electrostatic potential at the slab's middle atoms, less the slab's r²SCAN+rVV10 Fermi level. The range is the span of those atoms' line-ups. That span is between single sites of a thin, relaxed slab, and isn't the mean's error. In 173 test designs the innermost atoms alone moved the mean by at most about 0.25 eV.", "bulk_HSE06_and_r2SCAN_edges_seconds_on_16_CPUs": 57, "crystals": ["MgSiN₂ is indexed in Pna21, with a = 5.263 Å, b = 6.444 Å, c = 4.979 Å, as DFT relaxed it. It started from the Materials Project's entry mp-3677, which PET-MAD relaxed first."], "structure_relaxed_by_PET_MAD": {"cell_angstrom": [[0.0, 4.979, 0.0], [-19.332, 0.0, 0.0], [0.0, 0.0, 28.861]], "elements": ["N", "N", "N", "Mg", "Mg", "Mg", "Si", "Si", "Si", "N", "N", "N", "N", "N", "N", "Si", "Si", "Si", "Mg", "Mg", "Mg", "N", "N", "N", "N", "N", "N", "Mg", "Mg", "Mg", "Si", "Si", "Si", "N", "N", "N", "N", "N", "N", "Si", "Si", "Si", "Mg", "Mg", "Mg", "N", "N", "N", "N", "N", "N", "Mg", "Mg", "Mg", "Si", "Si", "Si", "N", "N", "N", "N", "N", "N", "Si", "Si", "Si", "Mg", "Mg", "Mg", "N", "N", "N", "N", "N", "N", "Mg", "Mg", "Mg", "Si", "Si", "Si", "N", "N", "N", "N", "N", "N", "Si", "Si", "Si", "Mg", "Mg", "Mg", "N", "N", "N", "Pt", "Pt", "Pt", "Pt", "Pt", "Pt", "Pt", "Pt", "Pt", "Pt", "Pt", "Pt", "Pt", "Pt", "Pt", "Pt", "Pt", "Pt", "Pt", "Pt", "Pt", "Pt", "Pt", "Pt", "Pt", "Pt", "Pt", "Pt", "Pt", "Pt", "Pt", "Pt", "Pt", "Pt", "Pt", "Pt", "Pt", "Pt", "Pt", "Pt", "Pt", "Pt", "Pt", "Pt", "Pt", "Pt", "Pt", "Pt", "Pt", "Pt", "Pt", "Pt", "Pt", "Pt", "Pt", "Pt"], "positions_angstrom": [[-5.499, 4.513, 5.5], [-11.943, 4.513, 5.5], [-18.387, 4.513, 5.5], [-5.625, 2.503, 5.537], [-12.069, 2.503, 5.537], [-18.513, 2.503, 5.537], [-2.481, 2.601, 6.056], [-8.925, 2.601, 6.056], [-15.369, 2.601, 6.056], [-2.608, 4.218, 5.852], [-9.052, 4.218, 5.852], [-15.496, 4.218, 5.852], [-3.867, 1.714, 6.28], [-10.311, 1.714, 6.28], [-16.755, 1.714, 6.28], [-4.124, 4.934, 6.349], [-10.567, 4.934, 6.349], [-17.011, 4.934, 6.349], [-0.771, 4.92, 6.391], [-7.215, 4.92, 6.391], [-13.659, 4.92, 6.391], [-0.985, 2.024, 6.592], [-7.428, 2.024, 6.592], [-13.872, 2.024, 6.592], [-4.21, 4.555, 8.116], [-10.654, 4.555, 8.116], [-17.098, 4.555, 8.116], [-4.063, 2.438, 8.281], [-10.506, 2.438, 8.281], [-16.95, 2.438, 8.281], [-0.795, 2.505, 8.318], [-7.239, 2.505, 8.318], [-13.683, 2.505, 8.318], [-0.62, 4.223, 8.411], [-7.064, 4.223, 8.411], [-13.508, 4.223, 8.411], [-5.841, 1.727, 8.925], [-12.285, 1.727, 8.925], [-18.729, 1.727, 8.925], [-5.635, 0.001, 9.025], [-12.079, 0.001, 9.025], [-18.523, 0.001, 9.025], [-2.43, 4.919, 9.099], [-8.874, 4.919, 9.099], [-15.318, 4.919, 9.099], [-2.22, 2.043, 9.228], [-8.664, 2.043, 9.228], [-15.108, 2.043, 9.228], [-5.458, 4.548, 10.725], [-11.912, 4.535, 10.705], [-18.32, 4.54, 10.715], [-5.658, 2.432, 10.892], [-12.115, 2.444, 10.846], [-18.523, 2.438, 10.868], [-2.425, 2.49, 10.957], [-8.874, 2.489, 10.93], [-15.286, 2.486, 10.944], [-2.626, 4.219, 11.05], [-9.067, 4.214, 11.023], [-15.48, 4.213, 11.057], [-3.843, 1.74, 11.631], [-10.314, 1.732, 11.522], [-16.712, 1.726, 11.558], [-4.053, 0.004, 11.683], [-10.496, 0.006, 11.62], [-16.912, -0.0, 11.667], [-0.798, 4.928, 11.674], [-7.264, 4.911, 11.727], [-13.671, 4.909, 11.765], [-0.975, 2.042, 11.858], [-7.462, 2.031, 11.878], [-13.861, 2.042, 11.896], [-4.284, 4.534, 13.374], [-10.724, 4.512, 13.276], [-17.118, 4.514, 13.358], [-4.073, 2.417, 13.708], [-10.573, 2.441, 13.489], [-16.878, 2.444, 13.53], [-0.785, 2.494, 13.557], [-7.386, 2.464, 13.596], [-13.72, 2.46, 13.615], [-0.608, 4.22, 13.573], [-7.141, 4.182, 13.649], [-13.488, 4.183, 13.713], [-5.995, 1.677, 14.324], [-12.305, 1.681, 14.289], [-18.657, 1.728, 14.181], [-5.73, -0.061, 14.3], [-12.05, -0.051, 14.323], [-18.549, -0.01, 14.249], [-2.409, -0.069, 14.341], [-8.986, -0.092, 14.344], [-15.313, -0.088, 14.396], [-2.161, 1.998, 14.448], [-8.852, 1.983, 14.344], [-15.144, 1.974, 14.41], [-6.623, 6.886, 16.435], [-5.374, 4.357, 16.518], [-9.37, 7.001, 16.369], [-8.128, 4.44, 16.759], [-12.277, 6.966, 16.433], [-10.992, 4.46, 16.404], [-15.16, 6.953, 16.48], [-13.733, 4.43, 16.653], [-18.056, 6.966, 16.32], [-16.526, 4.407, 16.668], [-20.781, 6.933, 16.457], [-19.221, 4.449, 16.472], [-23.374, 6.826, 16.786], [-22.0, 4.373, 16.825], [-6.8, 3.416, 18.859], [-5.465, 5.911, 18.903], [-9.6, 3.515, 18.82], [-8.209, 6.05, 18.855], [-12.31, 3.452, 18.817], [-10.932, 6.0, 18.772], [-15.094, 3.504, 18.864], [-13.703, 6.004, 18.843], [-17.863, 3.435, 18.827], [-16.479, 6.03, 18.816], [-20.551, 3.466, 18.876], [-19.222, 5.966, 18.799], [-23.391, 3.49, 18.952], [-21.955, 6.01, 18.946], [-6.8, 5.107, 21.094], [-5.419, 2.618, 21.094], [-9.561, 5.107, 21.094], [-8.181, 2.618, 21.094], [-12.323, 5.107, 21.094], [-10.942, 2.618, 21.094], [-15.085, 5.107, 21.094], [-13.704, 2.618, 21.094], [-17.846, 5.107, 21.094], [-16.466, 2.618, 21.094], [-20.608, 5.107, 21.094], [-19.227, 2.618, 21.094], [-23.37, 5.107, 21.094], [-21.989, 2.618, 21.094], [-6.8, 6.767, 23.361], [-5.419, 4.277, 23.361], [-9.561, 6.767, 23.361], [-8.181, 4.277, 23.361], [-12.323, 6.767, 23.361], [-10.942, 4.277, 23.361], [-15.085, 6.767, 23.361], [-13.704, 4.277, 23.361], [-17.846, 6.767, 23.361], [-16.466, 4.277, 23.361], [-20.608, 6.767, 23.361], [-19.227, 4.277, 23.361], [-23.37, 6.767, 23.361], [-21.989, 4.277, 23.361]]}, "structure_relaxed_by_DFT": {"cell_angstrom": [[0.0, 4.979, 0.0], [-19.332, 0.0, 0.0], [0.0, 0.0, 28.861]], "elements": ["N", "N", "N", "Mg", "Mg", "Mg", "Si", "Si", "Si", "N", "N", "N", "N", "N", "N", "Si", "Si", "Si", "Mg", "Mg", "Mg", "N", "N", "N", "N", "N", "N", "Mg", "Mg", "Mg", "Si", "Si", "Si", "N", "N", "N", "N", "N", "N", "Si", "Si", "Si", "Mg", "Mg", "Mg", "N", "N", "N", "N", "N", "N", "Mg", "Mg", "Mg", "Si", "Si", "Si", "N", "N", "N", "N", "N", "N", "Si", "Si", "Si", "Mg", "Mg", "Mg", "N", "N", "N", "N", "N", "N", "Mg", "Mg", "Mg", "Si", "Si", "Si", "N", "N", "N", "N", "N", "N", "Si", "Si", "Si", "Mg", "Mg", "Mg", "N", "N", "N", "Pt", "Pt", "Pt", "Pt", "Pt", "Pt", "Pt", "Pt", "Pt", "Pt", "Pt", "Pt", "Pt", "Pt", "Pt", "Pt", "Pt", "Pt", "Pt", "Pt", "Pt", "Pt", "Pt", "Pt", "Pt", "Pt", "Pt", "Pt", "Pt", "Pt", "Pt", "Pt", "Pt", "Pt", "Pt", "Pt", "Pt", "Pt", "Pt", "Pt", "Pt", "Pt", "Pt", "Pt", "Pt", "Pt", "Pt", "Pt", "Pt", "Pt", "Pt", "Pt", "Pt", "Pt", "Pt", "Pt"], "positions_angstrom": [[-5.499, 4.513, 5.5], [-11.943, 4.513, 5.5], [-18.387, 4.513, 5.5], [-5.625, 2.503, 5.537], [-12.069, 2.503, 5.537], [-18.513, 2.503, 5.537], [-2.481, 2.601, 6.056], [-8.925, 2.601, 6.056], [-15.369, 2.601, 6.056], [-2.608, 4.218, 5.852], [-9.052, 4.218, 5.852], [-15.496, 4.218, 5.852], [-3.867, 1.714, 6.28], [-10.311, 1.714, 6.28], [-16.755, 1.714, 6.28], [-4.124, 4.934, 6.349], [-10.567, 4.934, 6.349], [-17.011, 4.934, 6.349], [-0.771, 4.92, 6.391], [-7.215, 4.92, 6.391], [-13.659, 4.92, 6.391], [-0.985, 2.024, 6.592], [-7.428, 2.024, 6.592], [-13.872, 2.024, 6.592], [-4.21, 4.555, 8.116], [-10.654, 4.555, 8.116], [-17.098, 4.555, 8.116], [-4.063, 2.438, 8.281], [-10.506, 2.438, 8.281], [-16.95, 2.438, 8.281], [-0.795, 2.505, 8.318], [-7.239, 2.505, 8.318], [-13.683, 2.505, 8.318], [-0.62, 4.223, 8.411], [-7.064, 4.223, 8.411], [-13.508, 4.223, 8.411], [-5.841, 1.727, 8.925], [-12.285, 1.727, 8.925], [-18.729, 1.727, 8.925], [-5.635, 0.001, 9.025], [-12.079, 0.001, 9.025], [-18.523, 0.001, 9.025], [-2.43, 4.919, 9.099], [-8.874, 4.919, 9.099], [-15.318, 4.919, 9.099], [-2.22, 2.043, 9.228], [-8.664, 2.043, 9.228], [-15.108, 2.043, 9.228], [-5.458, 4.539, 10.724], [-11.914, 4.528, 10.706], [-18.316, 4.532, 10.714], [-5.656, 2.431, 10.881], [-12.11, 2.444, 10.834], [-18.516, 2.44, 10.852], [-2.421, 2.488, 10.943], [-8.874, 2.486, 10.919], [-15.284, 2.485, 10.935], [-2.626, 4.216, 11.046], [-9.068, 4.213, 11.019], [-15.477, 4.213, 11.059], [-3.839, 1.735, 11.621], [-10.313, 1.729, 11.519], [-16.709, 1.725, 11.556], [-4.054, -0.001, 11.67], [-10.496, 0.001, 11.611], [-16.911, -0.003, 11.66], [-0.796, 4.929, 11.645], [-7.264, 4.91, 11.705], [-13.669, 4.909, 11.757], [-0.967, 2.033, 11.837], [-7.464, 2.021, 11.866], [-13.856, 2.038, 11.889], [-4.284, 4.521, 13.356], [-10.724, 4.504, 13.264], [-17.123, 4.508, 13.348], [-4.07, 2.411, 13.68], [-10.572, 2.439, 13.475], [-16.88, 2.443, 13.518], [-0.779, 2.494, 13.524], [-7.381, 2.461, 13.571], [-13.714, 2.458, 13.599], [-0.604, 4.217, 13.531], [-7.133, 4.176, 13.618], [-13.481, 4.18, 13.71], [-5.994, 1.669, 14.294], [-12.301, 1.676, 14.277], [-18.655, 1.725, 14.172], [-5.725, -0.067, 14.276], [-12.038, -0.054, 14.314], [-18.555, -0.016, 14.23], [-2.41, -0.069, 14.283], [-8.973, -0.095, 14.31], [-15.326, -0.088, 14.372], [-2.156, 1.99, 14.409], [-8.85, 1.984, 14.336], [-15.141, 1.976, 14.393], [-6.647, 6.853, 16.413], [-5.392, 4.34, 16.493], [-9.383, 6.953, 16.353], [-8.165, 4.414, 16.723], [-12.266, 6.913, 16.411], [-10.985, 4.415, 16.395], [-15.153, 6.921, 16.45], [-13.722, 4.407, 16.613], [-18.054, 6.953, 16.3], [-16.502, 4.412, 16.663], [-20.792, 6.923, 16.412], [-19.201, 4.432, 16.44], [-23.387, 6.846, 16.7], [-21.996, 4.399, 16.76], [-6.782, 3.439, 18.78], [-5.447, 5.928, 18.821], [-9.611, 3.505, 18.749], [-8.181, 6.06, 18.773], [-12.309, 3.482, 18.758], [-10.923, 6.016, 18.696], [-15.087, 3.514, 18.79], [-13.701, 6.035, 18.756], [-17.871, 3.436, 18.754], [-16.483, 6.053, 18.747], [-20.552, 3.483, 18.78], [-19.232, 5.978, 18.72], [-23.392, 3.492, 18.846], [-21.959, 6.034, 18.855], [-6.797, 5.114, 20.985], [-5.416, 2.625, 20.985], [-9.558, 5.114, 20.985], [-8.178, 2.625, 20.985], [-12.32, 5.114, 20.985], [-10.939, 2.625, 20.985], [-15.082, 5.114, 20.985], [-13.701, 2.625, 20.985], [-17.844, 5.114, 20.985], [-16.463, 2.625, 20.985], [-20.605, 5.114, 20.985], [-19.224, 2.625, 20.985], [-23.367, 5.114, 20.985], [-21.986, 2.625, 20.985], [-6.797, 6.774, 23.251], [-5.416, 4.284, 23.251], [-9.558, 6.774, 23.251], [-8.178, 4.284, 23.251], [-12.32, 6.774, 23.251], [-10.939, 4.284, 23.251], [-15.082, 6.774, 23.251], [-13.701, 4.284, 23.251], [-17.844, 6.774, 23.251], [-16.463, 4.284, 23.251], [-20.605, 6.774, 23.251], [-19.224, 4.284, 23.251], [-23.367, 6.774, 23.251], [-21.986, 4.284, 23.251]]}, "run_times": ["search of a film's placings with PET-MAD (152 atoms): 86 s on 16 vCPUs (AMD EPYC).", "r²SCAN+rVV10 relaxation of a slab, 5 runs (56 to 152 atoms): 137 to 790 s each on 16 vCPUs (Intel Xeon).", "r²SCAN+rVV10 levels of a slab (152 atoms): 251 s on 16 vCPUs (Intel Xeon)."]}